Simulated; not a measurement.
{"formula": "BaSrCoF6", "space_group": "P-31c", "property": "refractive index and optical absorption", "method": {"name": "r²SCAN+U by independent particles, moved to HSE06's gap, without excitons, local fields, phonons or spin–orbit coupling", "program": "dft", "known_error": "We have no test on magnets, and in our tests on 54 other crystals with direct gaps over 1.2 eV, it missed the refractive index measured below the gap by 3% on average."}, "notes": ["In a magnet one shift for all transitions is crude, and those within an ion's own shell, which colour many such crystals, are missing.", "The onsets share the error of HSE06's gap. In our tests on 44 magnetic insulators of 3d metals, HSE06 missed the measured gap, mostly an edge of absorption, by 0.7 eV on average, and was usually too wide.", "The remaining notes are on the crystal's structure and ground state.", "In our tests on five chlorides and bromides, the gap in r²SCAN with a U was up to 1.5 eV too narrow. We have tested no fluoride, whose gap may be several eV too narrow.", "r²SCAN+U can choose the wrong magnetic order, or give one to a crystal that really has none."], "caution": "The crystal's structure or ground state is in some doubt; see the notes after the results.", "structure": {"cell": {"a": 5.928, "c": 10.647}, "sites": [["Ba", "2b", 0, 0, 0], ["Sr", "2c", "1/3", "2/3", 0.25], ["Co", "2d", "2/3", "1/3", 0.25], ["F", "12i", 0.0438, 0.3783, 0.6428]], "relaxed_in": "r²SCAN+U (U = 2.3 eV on Co)", "starting_structure": "a calculated one from the Alexandria database"}, "values": {"refractive_index_at_long_wavelengths": 1.45, "electronic_permittivity": 2.11, "refractive_index_at_589_nm": 1.46, "refractive_index_at_589_nm_by_polarisation": {"across c": 1.47, "along c": 1.45}, "birefringence_at_long_wavelengths": 0.016, "birefringence_at_589_nm": 0.016, "abbe_number": 83, "onset_of_direct_absorption_at_1_per_μm_eV": 7.58, "onset_above_band_gap_eV": 2.33, "onset_of_direct_absorption_at_10_per_μm_eV": 8.1, "direct_absorption_at_589_nm_per_μm": 0, "efficiency_of_an_ideal_solar_cell_0.5_μm_thick_by_direct_absorption_percent": 0.0}, "ground_state": {"method": "r²SCAN+U", "program": "dft", "energy_above_hull_meV_per_atom": 108, "magnetic_order": "ferromagnetic", "kind_of_order_is_decided_in_this_method": false}, "notes_on_the_results": {"notes": ["Every transition is moved up by 1.16 eV, which makes the least direct gap 5.25 eV, as in HSE06. That is also its band gap.", "The transition across r²SCAN+U's least direct gap, at Γ, is forbidden or nearly so: its Kane energy 2|p|²/m is under 0.01 eV. No transition at that point up to 3.0 eV higher has a mean Kane energy of 1 eV.", "Direct absorption that is under 1 per μm, but can still matter in a thick piece, begins at the least direct gap of 5.25 eV.", "Some polarisation reaches 1 per μm at 7.55 eV, and at 7.76 eV all of them do, a spread of 0.21 eV. By axis, it is first reached at 7.55 eV across c and 7.76 eV along c.", "Up to 12 eV, the mean ε₂, smoothed, has peaks of 1.2 at 9.2 eV and 1.6 at 10.4 eV.", "The remaining notes are on the crystal's structure and ground state.", "The magnetic order is undecided, since the lowest states are too close to rank with confidence."]}, "run_times": {"this_property": ["HSE06 single point with band energies (18 atoms, 32 k-points, bands at 1 k-point, spin-polarised): 88 s on 16 vCPUs (AMD EPYC).", "r²SCAN+U single point with independent-particle optics, 2 runs (18 atoms, 150 k-points, spin-polarised): 22 s (1 k-point for the optics, 65 empty bands) and 5.9 min (95 empty bands) on 16 vCPUs (AMD EPYC).", "Together these used 2.1 vCPU-hours."]}}